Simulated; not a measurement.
{"formula": "K2AgAs", "space_group": "Cmcm", "property": "infrared spectrum", "method": {"name": "r²SCAN+rVV10, from the harmonic vibrations at Γ and the Born charges, with the response to a field in r²SCAN", "program": "dft", "known_error": "In our tests of r²SCAN on 200 measured infrared and Raman lines of 41 crystals, half of the frequencies were within 1.6% and nine in ten within 7%, soft ones worst, but no intensity was compared with a measurement."}, "notes": ["By symmetry, the optical modes are 3Ag + 3B1g + B2g + 2B3g, seen in Raman spectra alone; 3B1u + 4B2u + 3B3u, seen in infrared spectra alone; and 2Au, seen in neither.", "Only a few kinds of bond are examined in naming a mode's motion, so it may also stretch others.", "The lines are at their harmonic, transverse frequencies. Stability away from Γ wasn't calculated. Intensities are areas, averaged over directions and for a mole of the formula as it's written. A relative one has the largest as 100, and is null where symmetry forbids the line. Brackets give the direction of the field that is absorbed. Only the main shares of the kinetic energy are given.", "The remaining notes are on the crystal's structure and ground state.", "The gap in r²SCAN+rVV10 is typically 20 to 30% too narrow, by our tests."], "caution": "Some of these results are doubtful; see the notes after them.", "structure": {"cell": {"a": 9.894, "b": 7.873, "c": 5.949}, "sites": [["K", "8g", 0.1713, 0.3577, 0.25], ["Ag", "4a", 0, 0, 0], ["As", "4c", 0, 0.7391, 0.25]], "relaxed_in": "r²SCAN+rVV10", "starting_structure": "a measured one from the Crystallography Open Database"}, "values": {"infrared_active_lines": 10, "strongest_line_cm-1": 189, "its_intensity_km_per_mol": 99.0, "total_intensity_km_per_mol": 418, "highest_polar_longitudinal_frequency_cm-1": 241, "lines": [{"frequency_cm-1": 67, "symmetry": "Au", "relative_intensity": null, "raman_active": false, "kinetic_energy": "Ag 100%"}, {"frequency_cm-1": 72, "symmetry": "B1g", "relative_intensity": null, "raman_active": true, "kinetic_energy": "K 56%, As 44%"}, {"frequency_cm-1": 76, "symmetry": "B1u (∥ c)", "relative_intensity": 2, "raman_active": false, "kinetic_energy": "Ag 79%"}, {"frequency_cm-1": 79, "symmetry": "B3u (∥ a)", "relative_intensity": 4, "raman_active": false, "kinetic_energy": "Ag 53%, K 27%, As 19%"}, {"frequency_cm-1": 87, "symmetry": "B1u (∥ c)", "relative_intensity": 47, "raman_active": false, "kinetic_energy": "K 58%, Ag 25%, As 17%"}, {"frequency_cm-1": 93, "symmetry": "B1g", "relative_intensity": null, "raman_active": true, "kinetic_energy": "K 72%, As 28%"}, {"frequency_cm-1": 95, "symmetry": "B2u (∥ b)", "relative_intensity": 92, "raman_active": false, "kinetic_energy": "K 59%, As 21%, Ag 20%"}, {"frequency_cm-1": 96, "symmetry": "B2u (∥ b)", "relative_intensity": 2, "raman_active": false, "kinetic_energy": "Ag 81%"}, {"frequency_cm-1": 98, "symmetry": "B2g", "relative_intensity": null, "raman_active": true, "kinetic_energy": "K 100%"}, {"frequency_cm-1": 98, "symmetry": "Ag", "relative_intensity": null, "raman_active": true, "kinetic_energy": "K 100%"}, {"frequency_cm-1": 99, "symmetry": "Au", "relative_intensity": null, "raman_active": false, "kinetic_energy": "K 100%"}, {"frequency_cm-1": 114, "symmetry": "B3u (∥ a)", "relative_intensity": 21, "raman_active": false, "kinetic_energy": "K 94%"}, {"frequency_cm-1": 126, "symmetry": "B3g", "relative_intensity": null, "raman_active": true, "kinetic_energy": "K 58%, As 42%"}, {"frequency_cm-1": 128, "symmetry": "B1g", "relative_intensity": null, "raman_active": true, "kinetic_energy": "K 72%, As 28%"}, {"frequency_cm-1": 131, "symmetry": "B2u (∥ b)", "relative_intensity": 2, "raman_active": false, "kinetic_energy": "K 94%"}, {"frequency_cm-1": 136, "symmetry": "B3u (∥ a)", "relative_intensity": 74, "raman_active": false, "kinetic_energy": "As 51%, K 49%"}, {"frequency_cm-1": 144, "symmetry": "Ag", "relative_intensity": null, "raman_active": true, "kinetic_energy": "K 91%"}, {"frequency_cm-1": 151, "symmetry": "B3g", "relative_intensity": null, "raman_active": true, "kinetic_energy": "As 58%, K 42%"}, {"frequency_cm-1": 186, "symmetry": "Ag", "relative_intensity": null, "raman_active": true, "kinetic_energy": "As 90%", "motion": "stretches Ag–As"}, {"frequency_cm-1": 189, "symmetry": "B1u (∥ c)", "relative_intensity": 100, "raman_active": false, "kinetic_energy": "Ag 54%, As 44%", "motion": "stretches Ag–As"}, {"frequency_cm-1": 228, "symmetry": "B2u (∥ b)", "relative_intensity": 76, "raman_active": false, "kinetic_energy": "Ag 52%, As 46%", "motion": "stretches Ag–As"}]}, "ground_state": {"method": "r²SCAN+rVV10", "program": "dft", "energy_above_hull_meV_per_atom": 0, "magnetic_order": "none"}, "notes_on_the_results": {"notes": ["The second strongest line, at 95 cm⁻¹, is 92% as strong as the strongest, so a small error could make them change places.", "The Born charges, as means over directions and each element's atoms, are 1.06 for K, 0.17 for Ag and −2.29 for As. A line's dipole needn't follow from the mean Born charges, since their principal values run from −0.64 to 1.58 for Ag and from −2.78 to −1.59 for As.", "The remaining notes are on the crystal's structure and ground state.", "The crystal's relaxation began in space group C222_1 with 8 atoms in the primitive cell, and ended within 0.03 Å of the higher symmetry of space group Cmcm."]}, "run_times": {"this_property": ["r²SCAN+rVV10 finite-difference Γ-point phonons with their ground state (8 atoms, 72 k-points): 39 s on 16 vCPUs (AMD EPYC).", "r²SCAN DFPT permittivity and Born charges with their ground state (8 atoms, 72 k-points, 480-point k-mesh for the density and further k-points of its own for the field's response): 56 s on 16 vCPUs (AMD EPYC).", "Together these used 25 vCPU-minutes."]}}